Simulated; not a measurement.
{"step": "Co(C2H5)Cl* + H* → CoCl* + C2H6*", "face": "CoAl(110)", "about": "Part of a network of reactions for the thermal atomic layer deposition of CoAl on itself. The slab was cut from the crystal at rev-vdW-DF2's lattice (a = 2.839 Å), and is 6.2 Å thick, with its lowest 50% of atoms held and Al and Co outermost. It's the face that NiAl and RhAl have lowest in rev-vdW-DF2, and its surface energy is 5% above that of CoAl's own lowest, (210), at the middle of the film's range of chemical potentials. In rev-vdW-DF2's tests of this slab with Cl, CO and an adatom, a finer k-mesh than the energies' moved an energy of adsorption by up to 0.02 eV (0.8%), a wider cell (where the site was the same) by 0.006 eV (0.3%), and more held layers by 0.04 eV (1.9%), where the percentages are of those energies' mean size. The clean slab has no moment in rev-vdW-DF2, but r²SCAN+rVV10 has a magnetic state that is 41 meV an atom lower, which isn't used.", "method": "Plane-wave PAW DFT in our DFT code. rev-vdW-DF2 made the structures and vibrations, from starts that learned potentials proposed, and r²SCAN+rVV10, optB88-vdW and RPBE are single points on those structures. optB88-vdW is close kin to rev-vdW-DF2, so their agreement shows little, and RPBE has no dispersion, so it binds large fragments too weakly. A star marks what is adsorbed. Each fragment is alone in its cell on a clean face, where a film that grows is crowded and rough. Energies are electronic, with no zero-point energy unless they say so. The slab is Al32Co32, with its lowest 32 atoms held, in a cell of 0.91 nm² by 27.5 Å, with a dipole correction. Its k-mesh is 2×2 shifted for structures and 3×3 shifted for energies, which are extrapolated from a Gaussian smearing of 0.2 eV. Each energy had a search for lower electronic states. rev-vdW-DF2's also tested for a magnet, and the other methods have spin only where it found one. Wavenumbers are with the slab held still, so by the reduced mass the stretch of a bond to one of its atoms is too low, by up to about half where that atom is much the lighter. Reactants and products are each at their lowest found, and apart, from runs that aren't among those timed here. Atoms count as bonded within 1.22 times the sum of their covalent radii plus 0.1 Å, and hollows of different stacking aren't told apart.", "search": "The learned potential PET-MAD began 18 scans and 40 guesses with the bonds half made, and refined the lowest, which it also tried at 24 other places. Another learned potential climbed from 32 copies of the lowest tops. DFT tried 2 of the lowest paths, and a lower one may exist. Moves between sites and conformers are taken to be faster than the step. One calculator jumped between all these structures, which is the likely cause of any warning on its trajectory's energy.", "known_errors": ["Against 15 barriers of small molecules on Ru, Rh, Ir and NiAl, derived from measurements (three are those of functionals that match molecular beams, one of them RPBE), the mean absolute error was 0.41 eV (46% of the mean size) in rev-vdW-DF2, 0.50 (55%) in r²SCAN+rVV10, 0.35 (39%) in optB88-vdW and 0.16 (18%) in RPBE. On average rev-vdW-DF2 put the 7 from the gas 0.56 eV (77%) too low, the 5 splittings on the surface 0.29 eV (31%) too low and the 3 recombinations 0.28 eV (22%) too high. In rev-vdW-DF2, 29 differences between them of over 0.2 eV (0.87 on average) were 58% off, and 86% had the right sign. So rev-vdW-DF2 missed our pass mark (0.2 eV and 25%, with differences under 50% off and 85% right in sign). RPBE met it. Trends between faces are barely tested. No measured case had a halogen, a precursor or a large ligand, or was on Mo or a silicide.", "In all 26 whole reactions that were checked against tabulated enthalpies (of metal halides, carbonyls and RuO₄), all four methods put the way from the gaseous precursor to the film too far uphill, by a mean 1.6 to 1.9 eV a molecule (47% to 57% of the mean size). Their spread doesn't show this error, and how it's shared among the steps is unknown.", "A random 162 steps were searched again on PET-MAD alone, about three times as hard and from another seed. In rev-vdW-DF2 its top was over 0.1 eV lower (about 14% of a typical barrier) in 24, and that much higher in 11. Only 10 of the lower ones were converged saddles that lead to the products, and those were at most 0.5 eV lower.", "As a test of the program alone, VASP made r²SCAN+rVV10 single points on the same structures for 1099 steps of smaller fragments without spin. Its barriers differed from our DFT code's by a mean 0.004 eV (0.6% of their mean size), and by at most 0.03."], "outcome": "On the lowest proposed path DFT couldn't converge this step's saddle, so the barrier is only an estimate, which may be too high or too low. The top is no stationary point: DFT relaxed it with its reacting coordinates held where PET-MAD's path was highest, and with springs on any other bond within the adsorbate that was about to part. ", "reaction_energy_eV": {"rev-vdW-DF2": -0.03, "optB88-vdW": -0.12, "RPBE": -0.51, "signs": "differ"}, "in_rev-vdW-DF2": {"apart": {"Co(C2H5)Cl*": "Co to 2 Al and 2 Co; Cl to 1 Co", "H*": "H to 2 Co", "CoCl*": "Co to 2 Al and 2 Co", "C2H6*": "no bond to the slab"}, "at_the_top": {"bonds_to_the_slab_Å": {"Co1–Co(s)": [2.18, 2.57], "Co1–Al(s)": [2.38], "Cl9–Co(s)": [2.34]}, "own_bonds_Å": {"C2–C5": 1.52, "Co1–Cl9": 2.21}, "bader_charge_e": -0.57, "bader_charges_e": {"Co1": -0.01, "C2": 0.04, "C5": 0.03, "Cl9": -0.54}, "work_function_eV": {"clean": 5.0, "with_it": 4.55}, "d_band_centre_of_the_bonded_atoms_when_clean_eV": -0.72, "moment_of_the_cell_μB": 3.65, "largest_move_of_a_slab_atom_Å": 0.2, "wavenumbers_cm-1": "4 34 37 52 60 67 79 121 161 169 205 290 322 776 791 985 1151 1171 1339 1371 1395 1439 1445 1450 2716 2938 2974 2999 3014 3063", "structure_Å": "Co1 0.00 0.00 1.65; C2 0.95 -1.58 3.97; H3 0.53 -1.82 4.95; H4 0.16 -0.93 3.49; C5 2.29 -0.86 4.08; H6 2.73 -0.66 3.09; H7 3.01 -1.49 4.63; H8 2.20 0.09 4.61; Cl9 0.53 2.04 2.33; H10 1.01 -2.50 3.38; Al(s) 1.55 -0.51 -0.07; Co(s) 0.65 1.86 0.00; Co(s) -1.05 -0.47 -0.20"}}, "doubts": ["Some of these results are doubtful; see the notes after them."], "notes_on_the_results": {"doubts": ["Co(C2H5)Cl* has a moment, but r²SCAN+rVV10 would make the whole slab a magnet. So that method ran without spin, and its energy includes rev-vdW-DF2's change with spin, of -0.36 eV.", "Co(C2H5)Cl* had the program's warning on its electronic state: unconfirmed state.", "CoCl* has a moment, but r²SCAN+rVV10 would make the whole slab a magnet. So that method ran without spin, and its energy includes rev-vdW-DF2's change with spin, of -0.49 eV.", "CoCl* had the program's warning on its electronic state: lower energy magnetic state.", "The top has a moment, but r²SCAN+rVV10 would make the whole slab a magnet. So that method ran without spin, and its energy includes rev-vdW-DF2's change with spin, of -0.45 eV."]}, "run_times": ["a search for a fragment's poses with the learned potential PET-MAD (73 atoms): 304 s on 16 vCPUs (AMD EPYC).", "a search for a step's saddles with the learned potential PET-MAD (74 atoms): 1,859 s on 16 vCPUs (AMD EPYC).", "rev-vdW-DF2 search for a saddle and its ends in our DFT code, with the learned potential PET-MAD choosing the steps, 2 runs (74 atoms): 2,395 to 2,504 s each on 16 vCPUs (AMD EPYC).", "rev-vdW-DF2 relaxation of a slab in our DFT code (64 atoms): 17 s on 16 vCPUs (AMD EPYC).", "rev-vdW-DF2 single point on a slab in our DFT code, with a search for lower electronic states, 4 runs (64 to 74 atoms): 14 to 579 s each on 16 vCPUs (AMD EPYC, Intel Xeon).", "r²SCAN+rVV10 single point on a slab in our DFT code, with a search for lower electronic states, 2 runs (64 to 74 atoms): 65 to 116 s each on 16 vCPUs (AMD EPYC).", "optB88-vdW single point on a slab in our DFT code, with a search for lower electronic states, 2 runs (64 to 74 atoms): 34 to 360 s each on 16 vCPUs (AMD EPYC).", "RPBE single point on a slab in our DFT code, with a search for lower electronic states, 2 runs (64 to 74 atoms): 19 to 339 s each on 16 vCPUs (AMD EPYC).", "searches for saddles and their ends with a learned potential, and not DFT (74 atoms): 17 s on one shared H100.", "rev-vdW-DF2 force constants of an adsorbate by finite differences in our DFT code, 2 runs (74 atoms): 618 to 1,275 s each on 16 vCPUs (AMD EPYC, Intel Xeon)."]}